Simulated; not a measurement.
{"formula": "Mg6PdPt", "space_group": "R-3m", "property": "orbital make-up of the electronic states", "method": {"name": "r²SCAN, with Löwdin's projections of the states", "program": "our DFT code", "known_error": "In our tests on 61 crystals, our DFT code and VASP agreed within 0.05 eV on a centre and 1 point on a share nine times in ten, but another choice of orbitals often changes a share by 10 to 60% of itself, and typically moves a centre by 0.1 eV, or by 0.3 for an early metal's d and 0.7 for a metal's p."}, "notes": ["Our DFT code projects the states on free atoms' orbitals, made orthogonal by Löwdin's method, and our own script averages over energy, so counts and shares are approximate.", "A shell's centre is the mean energy of the middle 80% of its filled states, over all its element's atoms, and its marks are the means around their 10% and 90% points. Its count includes its share of the bonds, so a formally empty shell has one too.", "Energies are from the Fermi level, and states are counted down to −12 eV. A shell may have gaps between its marks, so its centre is a mean and needn't be a level. Weight in a distant band can pull a mark far out, and the centre too.", "Densities of states are of both spins, and are converged to about 5%, except beside narrow peaks and in dips. Those at the Fermi level are averaged over about 0.1 eV, so beside a steep edge they take in its tail.", "These states are calculated without spin–orbit coupling, which would split Pt 5d."], "caution": "Some of these results are doubtful; see the notes after them.", "structure": {"cell": {"a": 4.639, "c": 22.734}, "sites": [["Mg", "6c", 0, 0, 0.1256], ["Mg", "6c", 0, 0, 0.2493], ["Mg", "6c", 0, 0, 0.3755], ["Pd", "3a", 0, 0, 0], ["Pt", "3b", 0, 0, 0.5]], "relaxed_in": "r²SCAN", "starting_structure": "a calculated one from the Alexandria database"}, "values": {"filled_shells": {"Pd 4d": {"electrons_per_atom": 9.7, "centre_eV": -3.18, "lower_mark_eV": -4.0, "upper_mark_eV": -2.4}, "Pt 5d": {"electrons_per_atom": 9.5, "centre_eV": -3.32, "lower_mark_eV": -4.2, "upper_mark_eV": -2.3}}, "states_at_the_fermi_level_per_eV_per_atom": 0.34, "mean_states_per_eV_per_atom_in_ranges_from_the_fermi_level": {"−1.5 to 0 eV": 0.35, "−0.3 to 0 eV": 0.31, "0 to 0.3 eV": 0.32, "0 to 1.5 eV": 0.26}, "shares_at_the_fermi_level_percent": {"Pt 5d": 7, "Pd 4d": 4, "the rest": 89}, "states_at_the_fermi_level_per_eV_per_atom_of_its_element": {"Pd 4d": 0.11, "Pt 5d": 0.19}}, "ground_state": {"method": "r²SCAN", "program": "our DFT code", "energy_above_hull_meV_per_atom": 72, "magnetic_order": "none"}, "notes_on_the_results": {"notes": ["Within 1.5 eV of the Fermi level the density of states, per eV and atom and averaged over about 0.1 eV, is highest (0.39) at −0.90 eV. Within 1.5 eV of the Fermi level it is lowest (0.22) at +1.30 eV.", "The rest of the states lies in shells that aren't named, such as most elements' outer s, or in no orbital, as between the atoms. At the Fermi level it is so large that the named shells are a poor description. Most metals' empty p shells aren't projected on, so their neighbours' counts and shares take in part of that weight."]}, "run_times": {"this_property": ["Our DFT code, r²SCAN single point with density of states (8 atoms, 9×9×9 k-mesh, 17×17×17 k-mesh for the density of states): 20 s on 16 vCPUs (AMD EPYC)."]}}